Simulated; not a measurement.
{"formula": "CdGaSbSe", "space_group": "R3m", "property": "point defect", "of": {"defect": "Si on Ga's site"}, "method": {"name": "r²SCAN+rVV10 supercell at one k-point, searched from several starting structures in PBEsol, corrected for its size, and set against HSE06's band edges", "program": "VASP 6.6.1, with our DFT code for the band edges and the permittivity, and pydefect 0.10.1 for the correction"}, "notes": ["Charges from +1 to −1 were calculated, in a supercell of 48 atoms whose images lie 11.4 Å apart. There, at one mean-value k-point, away from Γ, VASP relaxed twelve defect structures with PBEsol, and then, with r²SCAN+rVV10, the best at each charge that the defect held. A relaxation stops, often at its first step in the second functional, once it is predicted to gain under 4 meV more in the first or 8 meV in the second, and that gain is counted. One that runs out of steps may have up to 50 meV left. The size correction (after Kumagai and Oba) uses a static permittivity of 12.5 to 12.9 by axis.", "Only the nearest neighbours are listed, so longer bonds may be left out.", "The remaining notes are on the crystal's structure and ground state.", "Without spin–orbit coupling, a narrow gap in r²SCAN+rVV10 of a compound of Sb, Te, Hg or Tl can be too wide as well as too narrow.", "With spin–orbit coupling a gap in r²SCAN+rVV10 is usually too narrow, so it needn't be nearer the real one than the gap without."], "caution": "Some of these results are doubtful; see the notes after them.", "values": {"host_band_gap_eV": 0.97, "stable_charges": [1, 0], "transition_levels": [{"charges": "+1/0", "above_valence_band_eV": 0.96, "below_conduction_band_eV": 0.01, "kind": "shallow donor"}], "formation_energy_with_fermi_level_at_valence_band_top_eV": {"+1": 0.1, "0": 1.06}, "formation_energy_with_fermi_level_in_mid_gap_eV": 0.58, "growth_for_these_energies": {"favours_the_defect": "most", "chemical_potentials_from_elements_at_0_K_eV": {"Si": 0.0, "Ga": -0.41}, "in_equilibrium_with": ["the phases into which the crystal would decompose, in its place", "elemental Sb", "elemental Si", "solid GaSb from the Materials Project"]}}, "structure": {"cell": {"a": 4.305, "c": 21.238}, "sites": [["Cd", "3a", 0, 0, 0], ["Ga", "3a", 0, 0, 0.4956], ["Sb", "3a", 0, 0, 0.8692], ["Se", "3a", 0, 0, 0.3799]], "relaxed_in": "r²SCAN+rVV10", "starting_structure": "a guess, made by putting other elements into a structure that a learned potential had relaxed, and scaling its cell"}, "ground_state": {"method": "r²SCAN+rVV10", "program": "our DFT code", "energy_above_hull_meV_per_atom": 13, "magnetic_order": "none"}, "notes_on_the_results": {"notes": ["Aligned by the mean electrostatic potential, HSE06's valence-band top lies 0.16 eV below r²SCAN+rVV10's, and its conduction-band bottom 0.22 eV above r²SCAN+rVV10's, whose gap is 0.59 eV with the supercell's settings. These values leave out spin–orbit coupling, which narrows the ground state's gap by 0.20 eV. Unless it is said below, a deep level stays put while those edges move, so its depth changes by that edge's shift.", "The level (+1/0) is shallow: no deeper state of its electron was found by a search that began in PBEsol, and a hydrogen-like model with a calculated band mass of 0.088 free-electron masses binds it by under 0.01 eV.", "At a charge of +1, it has 1 Se at 2.34 Å and 3 Sb at 2.60 Å, where Ga had 1 Se at 2.46 Å and 3 Sb at 2.63 Å.", "These energies put the crystal 13 meV per atom above its competing phases of other formulas, which is within the functional's error, so it is taken as level with them, which narrows the chemical potentials' range or fixes them.", "With the Fermi level at the valence-band top, the formation energy is 3.04 eV at a charge of −1. By these runs that charge is never stable, and in a larger cell the defect may not keep it."], "on_the_method": {"known_error": "Twenty donors' levels were 0.15 eV from measured ones on average, but the seven deeper than 0.1 eV were 0.4 off and the worst 1.4; formation energies were 0.5 eV off for Schottky and Frenkel pairs, nearly all in halides, and a like calculation of neutral oxygen vacancies was 0.8 eV off."}}, "run_times": {"this_property": ["Our DFT code, r²SCAN single point, 2 runs (4 atoms): 6 s (108 k-points) and 8 s (392 k-points) on 4 vCPUs (AMD EPYC).", "Our DFT code, r²SCAN single point with band energies, 4 runs (4 atoms, 196 k-points): from 7 s (bands at 21 k-points) to 24 s (bands at 150 k-points) on 4 vCPUs (AMD EPYC), summing to 47 s.", "Our DFT code, HSE06 single point with band energies (4 atoms, 196 k-points, bands at 3 k-points): 65 s on 16 vCPUs (AMD EPYC).", "Our DFT code, r²SCAN single point with band energies (4 atoms, 196 k-points, bands at 4 k-points): 8 s on 4 vCPUs (AMD EPYC).", "Our DFT code, r²SCAN DFPT Γ-point phonons, permittivity and Born charges with their ground state (4 atoms, 392 k-points, further k-points of its own for the field's response): 49 s on 16 vCPUs (AMD EPYC).", "pydefect, finite-size charge corrections, 11 runs: 2 to 3 s each on 4 vCPUs (AMD EPYC), summing to 25 s.", "Its runs, timed or not, include those on the perfect crystal, and any on an element, but not those behind its hull of competing phases."]}}